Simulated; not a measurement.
{"formula": "VMo5", "space_group": "Cmmm", "property": "plasma frequency and Fermi velocity", "method": {"name": "r²SCAN", "program": "The DFT code and BoltzTraP2 26.3.1", "known_error": "In our tests on 28 metals, its plasma frequencies missed the measured ones by 13% in the median and were mostly too high, most of all in the magnets Fe and FeSn, at 1.7 and 2.6 times the measured."}, "notes": ["BoltzTraP2 interpolated the bands from 908 irreducible k-points. The sums over the Fermi surface are at 300 K, without spin–orbit coupling. The plasma frequency is Drude's, unscreened. All electrons are taken to have one mean free path λ, which isn't calculated. Correlations that make electrons heavier are left out."], "caution": "The crystal's structure or ground state is in some doubt; see the notes after the results.", "structure": {"cell": {"a": 4.419, "b": 13.237, "c": 3.125}, "sites": [["V", "2a", 0, 0, 0], ["Mo", "2c", 0.5, 0, 0.5], ["Mo", "4i", 0, 0.3345, 0], ["Mo", "4j", 0, 0.1651, 0.5]], "relaxed_in": "r²SCAN", "starting_structure": "a calculated one from the Alexandria database"}, "values": {"plasma_frequency_eV": 7.44, "rms_fermi_velocity_1e5_m_per_s": 8.21, "resistivity_times_mean_free_path_1e-16_ohm_m2": 7.7, "lowest_plasma_frequency_eV": 7.25, "highest_plasma_frequency_eV": 7.59, "resistivity_times_mean_free_path_along_best_axis_1e-16_ohm_m2": 7.24, "resistivity_times_mean_free_path_along_worst_axis_1e-16_ohm_m2": 8.18}, "ground_state": {"method": "r²SCAN", "program": "dft", "energy_above_hull_meV_per_atom": 6, "magnetic_order": "none"}, "notes_on_the_results": {"notes": ["The plasma frequency is 7.59 eV along a, 7.48 along c and 7.25 along b, with a root mean square of 7.44. On their own k-mesh, these sums have 0.48 states per eV and atom at the Fermi level.", "The resistivity times λ is 7.24 × 10⁻¹⁶ Ω m² along a, 7.74 along c and 8.18 along b, with a harmonic mean of 7.70.", "The remaining notes are on the crystal's structure and ground state.", "The crystal lies 6 meV per atom above another structure of this formula, one from Alexandria in space group Cmmm too but with its atoms arranged differently."]}, "run_times": {"this_property": ["r²SCAN single point with band energies, 3 runs (6 atoms, 486 k-points): from 14 s (bands at 149 k-points) to 22 s (bands at 320 k-points) on 4 vCPUs (AMD EPYC), summing to 57 s.", "r²SCAN single point with band energies, 2 runs (6 atoms, 486 k-points): 7 s (bands at 360 k-points) and 15 s (bands at 908 k-points) on 16 vCPUs (AMD EPYC).", "BoltzTraP2, band interpolation and Boltzmann transport, 3 runs (6 atoms, 8 bands): from 12 s (360 irreducible k-points) to 15 s (908 irreducible k-points) on 4 vCPUs (AMD EPYC), summing to 41 s.", "Together these used 12 vCPU-minutes."]}}